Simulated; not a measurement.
{"formula": "Ba2Zn", "space_group": "I4/mmm", "property": "Bader charges", "method": {"name": "r²SCAN+rVV10, with Bader's analysis of the density", "program": "our DFT code", "known_error": "In our tests on over 100 crystals, our DFT code's and VASP's mean charges of an element differed by 0.01 e in the median, and by about 0.3 e at most, in perchlorates, where our DFT code's match a calculation with all the electrons."}, "notes": ["A Bader charge is not an oxidation state: in a salt it's usually smaller, and in an alloy it also counts how the atoms share the space.", "Our own script averages the atoms' charges, and gives any maximum of the density on a bond between two like atoms of a non-metal or metalloid to those atoms.", "Electrons between the atoms, as in an electride, count as an atom's unless the density has a maximum there."], "structure": {"cell": {"a": 4.111, "c": 15.045}, "sites": [["Ba", "4e", 0, 0, 0.3744], ["Zn", "2a", 0, 0, 0]], "relaxed_in": "r²SCAN+rVV10", "starting_structure": "a calculated one from the Materials Project"}, "values": {"mean_charges_e": {"Ba": 0.75, "Zn": -1.49}, "mean_basin_volumes_Å3": {"Ba": 41.7, "Zn": 43.8}}, "ground_state": {"method": "r²SCAN+rVV10", "program": "our DFT code", "energy_above_hull_meV_per_atom": 0, "magnetic_order": "none"}, "run_times": {"this_property": ["Our DFT code, r²SCAN+rVV10 single point with Bader charges (3 atoms, 1,728 k-points): 24 s on 4 vCPUs (Intel Xeon)."]}}